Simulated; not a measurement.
{"formula": "Sc3Mn2PdGe3", "space_group": "Amm2", "property": "altermagnetism and spin splitting", "method": {"name": "r²SCAN", "program": "dft", "known_error": "Its classing of a given order agreed with a second analysis for all 137 antiferromagnets in our tests, so it is as sure as the calculated order and structure."}, "notes": ["In the calculated order, spins are opposed in all of the Mn–Mn pairs at 2.80 Å and in none at 3.98 Å. The real crystal's pattern can be another.", "The remaining notes are on the crystal's structure and ground state.", "r²SCAN can give a metal moments that are too large, or that the real one lacks, and can choose the wrong order."], "values": {"is_altermagnet": false, "largest_spin_moment_within_a_sphere_μB": 3.63, "best_other_order_less_best_altermagnet_meV_per_magnetic_atom": -61}, "structure": {"cell": {"a": 3.98, "b": 11.641, "c": 6.713}, "sites": [["Sc", "2a", 0, 0, 0], ["Sc", "4d", 0, 0.2083, 0.3588], ["Mn", "4e", 0.5, 0.1202, 0.6929], ["Pd", "2b", 0.5, 0, 0.3211], ["Ge", "2a", 0, 0, 0.5761], ["Ge", "4e", 0.5, 0.1692, 0.0686]], "relaxed_in": "r²SCAN", "starting_structure": "a calculated one from the Open Quantum Materials Database"}, "ground_state": {"method": "r²SCAN", "program": "dft", "energy_above_hull_meV_per_atom": 0, "magnetic_order": "antiferromagnetic"}, "notes_on_the_results": {"notes": ["It isn't an altermagnet, since a translation takes one spin's atoms to the other's, which makes the two spins' bands the same at every k-point. Of the orders that were searched, the best altermagnet lies 61 meV per Mn higher. That compares the best order of each sort on the structure and k-points of the search's rougher runs, and so leaves out what each gains by relaxing."]}}